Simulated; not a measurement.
{"material": "amorphous Si₀.₇In₀.₃O₁.₈₅ on 4H-SiC", "family": "amorphous insulators on GaN and silicon carbide", "design": {"channel": "4H-SiC", "host": "Si", "guest": "In", "share": 0.3, "nitrogen": 0}, "what": "one periodic stack of amorphous Si₀.₇In₀.₃O₁.₈₅ and 4H-SiC(0001), with two interfaces", "formula": "In12C120H24O86Si148", "method": "Quenched from the melt with the learned potential PET-MAD, and partly relaxed in r²SCAN with the channel's inner planes held. The barriers use this stack's line-up, HSE06 edges for the channel, and dielectric-dependent PBE0 edges for the vibrating glass. The channel is two mirrored halves, whose backs are capped with hydrogen and face each other across a gap.", "check_against_measurements": {"summary": "Barriers for holes were compared with 18 photoemission values from three groups, mostly of simple oxides on GaN. A change of insulator within one group's values was 0.63 eV off, against 1.03 eV for predicting no change, but among the metal oxides alone it was hardly better than predicting no change. Barriers for electrons failed the same check (1.6 eV off, no better than no change), and oxynitrides, the interface's own dipole and the other properties are unchecked.", "properties": {"barrier for holes": {"bar": "missed, with an error in a change of 0.63 eV, where 0.5 was allowed and predicting no change gives 1.03", "least_change_taken_as_resolved": "0.65 eV"}}, "failed": {"barrier for electrons": "an error in a change of 1.63 eV, against a bar of 0.50 and 1.60 for predicting no change"}}, "known_limit": "Against 12 measured cases on GaN and SiC, ten of this method's conduction edges were within about 0.8 eV, as often high as low. MgO's was about 3 eV too low, and that of an oxide of Al and Ti 1.5 eV too high. So a change in the barrier for electrons between insulators was no better than predicting none.", "caveats": ["By our own rule, a cell is partly crystallised if its cations' strongest Bragg peak is over half a perfect crystal's. Glassy ones have 0.15 to 0.4 of it, and some lie between.", "The hybrid's gaps of these glasses can miss those of real films by about 2 eV either way. Silica's is 9.9 eV against a measured 8.9 (Afanas'ev and Stesmans, 2000), and MgO's barriers on GaN are 2.3 eV for holes and 0.1 for electrons, against a measured 1.2 and 2.8 (Supardan and colleagues, 2019)."], "against_photoemission": "This very pair wasn't compared. In the check's SiO₂ on 4H-SiC, the insulator's conduction edge over the channel's valence edge is 0.13 eV above one group's measured value, and the barrier for holes is 0.88 eV above one group's measured value. This design may miss by another amount.", "quench_ps": 13.8, "partly_crystallised": false, "strongest_bragg_peak_of_the_cations": 0.228, "barriers_ev": {"electrons": null, "holes": null}, "r2scan_gap_at_one_k_point_ev": 0.033, "largest_force_left_ev_angstrom": 0.063, "structure_from_learned_potential": {"lattice_angstrom": [[9.228, 5.328, 0.0], [-9.228, 5.328, 0.0], [0.0, 0.0, 48.469]], "sites_fractional": [["Si", 0.9945, 0.495, 0.5661], ["Si", 0.1616, 0.8294, 0.5675], ["Si", 0.0, 0.0005, 0.5669], ["Si", 0.1686, 0.3371, 0.5658], ["Si", 0.3282, 0.6693, 0.5651], ["Si", 0.3336, 0.1693, 0.5666], ["Si", 0.498, 0.505, 0.5665], ["Si", 0.6652, 0.8299, 0.5656], ["Si", 0.4961, 0.9972, 0.5657], ["Si", 0.6599, 0.3278, 0.567], ["Si", 0.8312, 0.6647, 0.5669], ["Si", 0.8312, 0.1644, 0.5656], ["C", 0.1597, 0.6642, 0.5521], ["C", 0.3293, 0.9991, 0.5534], ["C", 0.1667, 0.1677, 0.5532], ["C", 0.3327, 0.5024, 0.5522], ["C", 0.4991, 0.8329, 0.552], ["C", 0.4986, 0.3358, 0.553], ["C", 0.6661, 0.6653, 0.5524], ["C", 0.8329, 0.9989, 0.5527], ["C", 0.6646, 0.1655, 0.5526], ["C", 0.8279, 0.4955, 0.5533], ["C", 0.9974, 0.8329, 0.5533], ["C", 0.9984, 0.3311, 0.5525], ["Si", 0.1651, 0.6663, 0.5138], ["Si", 0.3322, 0.9996, 0.5143], ["Si", 0.1667, 0.1667, 0.5142], ["Si", 0.3335, 0.5005, 0.5137], ["Si", 0.5, 0.8334, 0.5137], ["Si", 0.5, 0.334, 0.5141], ["Si", 0.6665, 0.6662, 0.5139], ["Si", 0.8334, 0.9996, 0.514], ["Si", 0.6664, 0.1668, 0.5139], ["Si", 0.832, 0.499, 0.5143], ["Si", 0.9995, 0.8332, 0.5144], ["Si", 0.9998, 0.3331, 0.5138], ["C", 0.1667, 0.5, 0.5006], ["C", 0.3333, 0.8333, 0.5006], ["C", 0.1667, 1.0, 0.5006], ["C", 0.3333, 0.3333, 0.5006], ["C", 0.5, 0.6667, 0.5006], ["C", 0.5, 0.1667, 0.5006], ["C", 0.6667, 0.5, 0.5006], ["C", 0.8333, 0.8333, 0.5006], ["C", 0.6667, 1.0, 0.5006], ["C", 0.8333, 0.3333, 0.5006], ["C", 0.0, 0.6667, 0.5006], ["C", 0.0, 0.1667, 0.5006], ["Si", 0.1667, 0.5, 0.4615], ["Si", 0.3333, 0.8333, 0.4615], ["Si", 0.1667, 1.0, 0.4615], ["Si", 0.3333, 0.3333, 0.4615], ["Si", 0.5, 0.6667, 0.4615], ["Si", 0.5, 0.1667, 0.4615], ["Si", 0.6667, 0.5, 0.4615], ["Si", 0.8333, 0.8333, 0.4615], ["Si", 0.6667, 1.0, 0.4615], ["Si", 0.8333, 0.3333, 0.4615], ["Si", 0.0, 0.6667, 0.4615], ["Si", 0.0, 0.1667, 0.4615], ["C", 0.1667, 0.6667, 0.4485], ["C", 0.3333, 0.0, 0.4485], ["C", 0.1667, 0.1667, 0.4485], ["C", 0.3333, 0.5, 0.4485], ["C", 0.5, 0.8333, 0.4485], ["C", 0.5, 0.3333, 0.4485], ["C", 0.6667, 0.6667, 0.4485], ["C", 0.8333, 0.0, 0.4485], ["C", 0.6667, 0.1667, 0.4485], ["C", 0.8333, 0.5, 0.4485], ["C", 0.0, 0.8333, 0.4485], ["C", 0.0, 0.3333, 0.4485], ["Si", 0.1667, 0.6667, 0.4095], ["Si", 0.3333, 0.0, 0.4095], ["Si", 0.1667, 0.1667, 0.4095], ["Si", 0.3333, 0.5, 0.4095], ["Si", 0.5, 0.8333, 0.4095], ["Si", 0.5, 0.3333, 0.4095], ["Si", 0.6667, 0.6667, 0.4095], ["Si", 0.8333, 0.0, 0.4095], ["Si", 0.6667, 0.1667, 0.4095], ["Si", 0.8333, 0.5, 0.4095], ["Si", 0.0, 0.8333, 0.4095], ["Si", 0.0, 0.3333, 0.4095], ["C", 1.0, 0.5, 0.3967], ["C", 0.1667, 0.8333, 0.3967], ["C", 0.0, 0.0, 0.3967], ["C", 0.1667, 0.3333, 0.3967], ["C", 0.3333, 0.6667, 0.3967], ["C", 0.3333, 0.1667, 0.3967], ["C", 0.5, 0.5, 0.3967], ["C", 0.6667, 0.8333, 0.3967], ["C", 0.5, 1.0, 0.3967], ["C", 0.6667, 0.3333, 0.3967], ["C", 0.8333, 0.6667, 0.3967], ["C", 0.8333, 0.1667, 0.3967], ["Si", 1.0, 0.5, 0.3576], ["Si", 0.1667, 0.8333, 0.3576], ["Si", 0.0, 0.0, 0.3576], ["Si", 0.1667, 0.3333, 0.3576], ["Si", 0.3333, 0.6667, 0.3576], ["Si", 0.3333, 0.1667, 0.3576], ["Si", 0.5, 0.5, 0.3576], ["Si", 0.6667, 0.8333, 0.3576], ["Si", 0.5, 1.0, 0.3576], ["Si", 0.6667, 0.3333, 0.3576], ["Si", 0.8333, 0.6667, 0.3576], ["Si", 0.8333, 0.1667, 0.3576], ["C", 0.1667, 0.6667, 0.3446], ["C", 0.3333, 0.0, 0.3446], ["C", 0.1667, 0.1667, 0.3446], ["C", 0.3333, 0.5, 0.3446], ["C", 0.5, 0.8333, 0.3446], ["C", 0.5, 0.3333, 0.3446], ["C", 0.6667, 0.6667, 0.3446], ["C", 0.8333, 0.0, 0.3446], ["C", 0.6667, 0.1667, 0.3446], ["C", 0.8333, 0.5, 0.3446], ["C", 0.0, 0.8333, 0.3446], ["C", 0.0, 0.3333, 0.3446], ["H", 0.1667, 0.6667, 0.3225], ["H", 0.3333, 0.0, 0.3225], ["H", 0.1667, 0.1667, 0.3225], ["H", 0.3333, 0.5, 0.3225], ["H", 0.5, 0.8333, 0.3225], ["H", 0.5, 0.3333, 0.3225], ["H", 0.6667, 0.6667, 0.3225], ["H", 0.8333, 0.0, 0.3225], ["H", 0.6667, 0.1667, 0.3225], ["H", 0.8333, 0.5, 0.3225], ["H", 0.0, 0.8333, 0.3225], ["H", 0.0, 0.3333, 0.3225], ["Si", 0.0067, 0.509, 0.9995], ["Si", 0.1702, 0.8343, 0.9992], ["Si", 0.0101, 0.0129, 0.9982], ["Si", 0.1701, 0.3383, 0.0016], ["Si", 0.3337, 0.6716, 0.0002], ["Si", 0.3357, 0.1736, 0.0009], ["Si", 0.5035, 0.5038, 0.0005], ["Si", 0.6699, 0.8424, 0.9992], ["Si", 0.5034, 0.0047, 0.0004], ["Si", 0.6692, 0.3378, 0.0014], ["Si", 0.8331, 0.6683, 0.9992], ["Si", 0.8352, 0.1714, 0.0004], ["C", 0.1694, 0.6711, 0.0144], ["C", 0.3353, 0.004, 0.0121], ["C", 0.1698, 0.1717, 0.0146], ["C", 0.3376, 0.5059, 0.0129], ["C", 0.502, 0.837, 0.0131], ["C", 0.5024, 0.3375, 0.0141], ["C", 0.6693, 0.6738, 0.0125], ["C", 0.8393, 0.0053, 0.0124], ["C", 0.6688, 0.171, 0.0138], ["C", 0.8378, 0.5051, 0.0132], ["C", 0.0022, 0.8385, 0.0105], ["C", 0.0017, 0.3388, 0.0125], ["Si", 0.1669, 0.6674, 0.0523], ["Si", 0.3336, 0.0003, 0.0516], ["Si", 0.1667, 0.167, 0.0525], ["Si", 0.3344, 0.5012, 0.0519], ["Si", 0.5002, 0.8337, 0.0518], ["Si", 0.5001, 0.3338, 0.0524], ["Si", 0.6672, 0.6683, 0.0516], ["Si", 0.8348, 0.0007, 0.0515], ["Si", 0.6669, 0.1673, 0.0522], ["Si", 0.8346, 0.5011, 0.0519], ["Si", 0.0002, 0.8342, 0.0509], ["Si", 0.9999, 0.3342, 0.0517], ["C", 0.1667, 0.5, 0.0648], ["C", 0.3333, 0.8333, 0.0648], ["C", 0.1667, 1.0, 0.0648], ["C", 0.3333, 0.3333, 0.0648], ["C", 0.5, 0.6667, 0.0648], ["C", 0.5, 0.1667, 0.0648], ["C", 0.6667, 0.5, 0.0648], ["C", 0.8333, 0.8333, 0.0648], ["C", 0.6667, 1.0, 0.0648], ["C", 0.8333, 0.3333, 0.0648], ["C", 0.0, 0.6667, 0.0648], ["C", 0.0, 0.1667, 0.0648], ["Si", 0.1667, 0.5, 0.1039], ["Si", 0.3333, 0.8333, 0.1039], ["Si", 0.1667, 1.0, 0.1039], ["Si", 0.3333, 0.3333, 0.1039], ["Si", 0.5, 0.6667, 0.1039], ["Si", 0.5, 0.1667, 0.1039], ["Si", 0.6667, 0.5, 0.1039], ["Si", 0.8333, 0.8333, 0.1039], ["Si", 0.6667, 1.0, 0.1039], ["Si", 0.8333, 0.3333, 0.1039], ["Si", 0.0, 0.6667, 0.1039], ["Si", 0.0, 0.1667, 0.1039], ["C", 0.1667, 0.6667, 0.1169], ["C", 0.3333, 0.0, 0.1169], ["C", 0.1667, 0.1667, 0.1169], ["C", 0.3333, 0.5, 0.1169], ["C", 0.5, 0.8333, 0.1169], ["C", 0.5, 0.3333, 0.1169], ["C", 0.6667, 0.6667, 0.1169], ["C", 0.8333, 0.0, 0.1169], ["C", 0.6667, 0.1667, 0.1169], ["C", 0.8333, 0.5, 0.1169], ["C", 0.0, 0.8333, 0.1169], ["C", 0.0, 0.3333, 0.1169], ["Si", 0.1667, 0.6667, 0.1559], ["Si", 0.3333, 0.0, 0.1559], ["Si", 0.1667, 0.1667, 0.1559], ["Si", 0.3333, 0.5, 0.1559], ["Si", 0.5, 0.8333, 0.1559], ["Si", 0.5, 0.3333, 0.1559], ["Si", 0.6667, 0.6667, 0.1559], ["Si", 0.8333, 0.0, 0.1559], ["Si", 0.6667, 0.1667, 0.1559], ["Si", 0.8333, 0.5, 0.1559], ["Si", 0.0, 0.8333, 0.1559], ["Si", 0.0, 0.3333, 0.1559], ["C", 1.0, 0.5, 0.1687], ["C", 0.1667, 0.8333, 0.1687], ["C", 0.0, 0.0, 0.1687], ["C", 0.1667, 0.3333, 0.1687], ["C", 0.3333, 0.6667, 0.1687], ["C", 0.3333, 0.1667, 0.1687], ["C", 0.5, 0.5, 0.1687], ["C", 0.6667, 0.8333, 0.1687], ["C", 0.5, 1.0, 0.1687], ["C", 0.6667, 0.3333, 0.1687], ["C", 0.8333, 0.6667, 0.1687], ["C", 0.8333, 0.1667, 0.1687], ["Si", 1.0, 0.5, 0.2078], ["Si", 0.1667, 0.8333, 0.2078], ["Si", 0.0, 0.0, 0.2078], ["Si", 0.1667, 0.3333, 0.2078], ["Si", 0.3333, 0.6667, 0.2078], ["Si", 0.3333, 0.1667, 0.2078], ["Si", 0.5, 0.5, 0.2078], ["Si", 0.6667, 0.8333, 0.2078], ["Si", 0.5, 1.0, 0.2078], ["Si", 0.6667, 0.3333, 0.2078], ["Si", 0.8333, 0.6667, 0.2078], ["Si", 0.8333, 0.1667, 0.2078], ["C", 0.1667, 0.6667, 0.2208], ["C", 0.3333, 0.0, 0.2208], ["C", 0.1667, 0.1667, 0.2208], ["C", 0.3333, 0.5, 0.2208], ["C", 0.5, 0.8333, 0.2208], ["C", 0.5, 0.3333, 0.2208], ["C", 0.6667, 0.6667, 0.2208], ["C", 0.8333, 0.0, 0.2208], ["C", 0.6667, 0.1667, 0.2208], ["C", 0.8333, 0.5, 0.2208], ["C", 0.0, 0.8333, 0.2208], ["C", 0.0, 0.3333, 0.2208], ["H", 0.1667, 0.6667, 0.2429], ["H", 0.3333, 0.0, 0.2429], ["H", 0.1667, 0.1667, 0.2429], ["H", 0.3333, 0.5, 0.2429], ["H", 0.5, 0.8333, 0.2429], ["H", 0.5, 0.3333, 0.2429], ["H", 0.6667, 0.6667, 0.2429], ["H", 0.8333, 0.0, 0.2429], ["H", 0.6667, 0.1667, 0.2429], ["H", 0.8333, 0.5, 0.2429], ["H", 0.0, 0.8333, 0.2429], ["H", 0.0, 0.3333, 0.2429], ["O", 0.1524, 0.8212, 0.6004], ["O", 0.451, 0.7325, 0.6476], ["O", 0.3465, 0.5409, 0.8996], ["O", 0.8453, 0.9594, 0.8647], ["O", 0.3984, 0.105, 0.8288], ["Si", 0.6343, 0.4032, 0.7259], ["O", 0.2244, 0.5044, 0.8411], ["Si", 0.5831, 0.3525, 0.8968], ["O", 0.4588, 0.053, 0.7318], ["O", 0.7559, 0.9295, 0.6916], ["O", 0.04, 0.6478, 0.7022], ["O", 0.7035, 0.1541, 0.8703], ["In", 0.7642, 0.2979, 0.7879], ["Si", 0.6624, 0.4923, 0.954], ["O", 0.096, 0.4625, 0.7283], ["O", 0.1762, 0.3311, 0.9684], ["O", 0.7143, 0.7511, 0.7745], ["Si", 0.3632, 0.1174, 0.718], ["O", 0.7389, 0.5133, 0.7912], ["O", 0.2355, 0.0904, 0.7397], ["O", 0.4793, 0.2884, 0.7131], ["O", 0.1014, 0.6426, 0.7987], ["Si", 0.4876, 0.2447, 0.6213], ["O", 0.5257, 0.0104, 0.9671], ["O", 0.6575, 0.6681, 0.6649], ["O", 0.4982, 0.516, 0.7977], ["O", 0.3489, 0.1871, 0.6002], ["O", 0.3238, 0.1851, 0.9675], ["O", 0.0315, 0.533, 0.9661], ["O", 0.2321, 0.5286, 0.7754], ["Si", 0.1622, 0.6273, 0.7171], ["Si", 0.6883, 0.0314, 0.682], ["Si", 0.6367, 0.5765, 0.7774], ["O", 0.6831, 0.2973, 0.7451], ["In", 0.7754, 0.9751, 0.7785], ["O", 0.2122, 0.7268, 0.7459], ["O", 0.3852, 0.7853, 0.7927], ["In", 0.397, 0.6124, 0.8139], ["O", 0.6713, 0.0388, 0.9209], ["O", 0.6836, 0.04, 0.7505], ["Si", 0.1764, 0.6735, 0.9512], ["O", 0.7436, 0.1006, 0.6522], ["In", 0.6844, 0.575, 0.6301], ["O", 0.1633, 0.295, 0.8757], ["Si", 0.3025, 0.3739, 0.8961], ["O", 0.6069, 0.5043, 0.7467], ["In", 0.4783, 0.9608, 0.8246], ["O", 0.1216, 0.0576, 0.8413], ["O", 0.9969, 0.214, 0.834], ["Si", 0.1531, 0.136, 0.7623], ["Si", 0.1276, 0.7455, 0.826], ["O", 0.1715, 0.2889, 0.7531], ["Si", 0.6342, 0.1281, 0.7322], ["O", 0.6768, 0.0852, 0.8043], ["Si", 0.6704, 0.0177, 0.9532], ["O", 0.1748, 0.8145, 0.966], ["O", 0.5229, 0.3748, 0.6421], ["Si", 0.2898, 0.9976, 0.6574], ["O", 0.7888, 0.364, 0.8292], ["O", 0.0114, 0.013, 0.6002], ["O", 0.2715, 0.7808, 0.8447], ["O", 0.0449, 0.0515, 0.9647], ["In", 0.9933, 0.3053, 0.6257], ["O", 0.9795, 0.4763, 0.5996], ["O", 0.1834, 0.6818, 0.919], ["O", 0.3152, 0.6715, 0.9669], ["Si", 0.0295, 0.0289, 0.6335], ["Si", 0.5873, 0.0694, 0.8955], ["O", 0.1626, 0.8916, 0.8089], ["In", 0.9429, 0.7933, 0.7472], ["O", 0.6661, 0.3538, 0.9681], ["O", 0.2996, 0.6774, 0.6971], ["O", 0.7589, 0.4937, 0.7038], ["O", 0.6678, 0.8228, 0.5989], ["O", 0.876, 0.9012, 0.6459], ["Si", 0.1927, 0.2026, 0.9533], ["O", 0.1487, 0.9882, 0.6444], ["O", 0.3155, 0.6771, 0.5977], ["Si", 0.2321, 0.6832, 0.7767], ["O", 0.4961, 0.9987, 0.5987], ["Si", 0.0939, 0.3565, 0.8535], ["O", 0.719, 0.1623, 0.7032], ["O", 0.5446, 0.1903, 0.9062], ["O", 0.6709, 0.8726, 0.9657], ["O", 0.4964, 0.5205, 0.6002], ["O", 0.9823, 0.0173, 0.7645], ["Si", 0.9679, 0.052, 0.8404], ["In", 0.3044, 0.7006, 0.884], ["Si", 0.8001, 0.3218, 0.8607], ["O", 0.9901, 0.6826, 0.8455], ["O", 0.8456, 0.9342, 0.8176], ["O", 0.1406, 0.5031, 0.6451], ["O", 0.5125, 0.9314, 0.6836], ["In", 0.6378, 0.9659, 0.6204], ["O", 0.8059, 0.6393, 0.9658], ["In", 0.3345, 0.5379, 0.6238], ["O", 0.4426, 0.3582, 0.8862], ["Si", 0.7916, 0.8201, 0.6737], ["O", 0.2371, 0.2589, 0.9226], ["O", 0.46, 0.9193, 0.885], ["Si", 0.8948, 0.6256, 0.6869], ["Si", 0.1023, 0.3906, 0.7574], ["O", 0.1766, 0.3515, 0.5992], ["O", 0.0603, 0.1801, 0.6458], ["O", 0.8338, 0.6593, 0.6], ["Si", 0.3811, 0.7832, 0.671], ["O", 0.5233, 0.4997, 0.9671], ["O", 0.8276, 0.1579, 0.5993], ["Si", 0.7235, 0.8341, 0.8431], ["O", 0.9703, 0.385, 0.8685], ["O", 0.7219, 0.4089, 0.8752], ["In", 0.0859, 0.6536, 0.6274], ["O", 0.2912, 0.0375, 0.6898], ["O", 0.6514, 0.4703, 0.9218], ["In", 0.7838, 0.5635, 0.8325], ["O", 0.8988, 0.5994, 0.6543], ["O", 0.9534, 0.3158, 0.7742], ["O", 0.6342, 0.3077, 0.601], ["O", 0.233, 0.1545, 0.7921], ["O", 0.8138, 0.1561, 0.9671], ["O", 0.2653, 0.83, 0.6575], ["O", 0.5629, 0.8137, 0.8372], ["Si", 0.2382, 0.0606, 0.818], ["O", 0.8932, 0.7778, 0.6934], ["O", 0.6937, 0.6745, 0.8484], ["O", 0.4407, 0.1078, 0.6427]]}, "structure_after_r2scan": {"lattice_angstrom": [[9.228, 5.328, 0.0], [-9.228, 5.328, 0.0], [0.0, 0.0, 48.469]], "sites_fractional": [["Si", 0.9943, 0.493, 0.5661], ["Si", 0.1628, 0.8275, 0.5674], ["Si", 0.0003, 0.998, 0.5674], ["Si", 0.1677, 0.3344, 0.5657], ["Si", 0.3287, 0.6671, 0.565], ["Si", 0.3338, 0.1665, 0.5664], ["Si", 0.498, 0.5027, 0.5662], ["Si", 0.6659, 0.8288, 0.5657], ["Si", 0.497, 0.9957, 0.5654], ["Si", 0.6595, 0.3255, 0.5667], ["Si", 0.831, 0.6624, 0.5669], ["Si", 0.8306, 0.1625, 0.5659], ["C", 0.1586, 0.6611, 0.552], ["C", 0.3282, 0.9961, 0.5532], ["C", 0.1653, 0.1641, 0.5534], ["C", 0.3313, 0.4992, 0.552], ["C", 0.4979, 0.8298, 0.5519], ["C", 0.4974, 0.333, 0.5528], ["C", 0.6653, 0.6629, 0.5523], ["C", 0.8326, 0.9962, 0.5529], ["C", 0.6638, 0.1629, 0.5524], ["C", 0.8268, 0.4929, 0.5532], ["C", 0.9961, 0.8298, 0.5533], ["C", 0.997, 0.328, 0.5525], ["Si", 0.1655, 0.6663, 0.5136], ["Si", 0.3325, 0.9995, 0.5141], ["Si", 0.1668, 0.1664, 0.5142], ["Si", 0.3337, 0.5005, 0.5136], ["Si", 0.5003, 0.8332, 0.5135], ["Si", 0.5003, 0.3341, 0.514], ["Si", 0.6671, 0.6664, 0.5138], ["Si", 0.834, 0.9999, 0.514], ["Si", 0.6669, 0.1669, 0.5138], ["Si", 0.8322, 0.4989, 0.5141], ["Si", 0.9999, 0.8332, 0.5143], ["Si", 0.9999, 0.3329, 0.5138], ["C", 0.1667, 0.5, 0.5006], ["C", 0.3333, 0.8333, 0.5006], ["C", 0.1667, 1.0, 0.5006], ["C", 0.3333, 0.3333, 0.5006], ["C", 0.5, 0.6667, 0.5006], ["C", 0.5, 0.1667, 0.5006], ["C", 0.6667, 0.5, 0.5006], ["C", 0.8333, 0.8333, 0.5006], ["C", 0.6667, 1.0, 0.5006], ["C", 0.8333, 0.3333, 0.5006], ["C", 0.0, 0.6667, 0.5006], ["C", 0.0, 0.1667, 0.5006], ["Si", 0.1667, 0.5, 0.4615], ["Si", 0.3333, 0.8333, 0.4615], ["Si", 0.1667, 1.0, 0.4615], ["Si", 0.3333, 0.3333, 0.4615], ["Si", 0.5, 0.6667, 0.4615], ["Si", 0.5, 0.1667, 0.4615], ["Si", 0.6667, 0.5, 0.4615], ["Si", 0.8333, 0.8333, 0.4615], ["Si", 0.6667, 1.0, 0.4615], ["Si", 0.8333, 0.3333, 0.4615], ["Si", 0.0, 0.6667, 0.4615], ["Si", 0.0, 0.1667, 0.4615], ["C", 0.1667, 0.6667, 0.4485], ["C", 0.3333, 0.0, 0.4485], ["C", 0.1667, 0.1667, 0.4485], ["C", 0.3333, 0.5, 0.4485], ["C", 0.5, 0.8333, 0.4485], ["C", 0.5, 0.3333, 0.4485], ["C", 0.6667, 0.6667, 0.4485], ["C", 0.8333, 0.0, 0.4485], ["C", 0.6667, 0.1667, 0.4485], ["C", 0.8333, 0.5, 0.4485], ["C", 0.0, 0.8333, 0.4485], ["C", 0.0, 0.3333, 0.4485], ["Si", 0.1667, 0.6667, 0.4095], ["Si", 0.3333, 0.0, 0.4095], ["Si", 0.1667, 0.1667, 0.4095], ["Si", 0.3333, 0.5, 0.4095], ["Si", 0.5, 0.8333, 0.4095], ["Si", 0.5, 0.3333, 0.4095], ["Si", 0.6667, 0.6667, 0.4095], ["Si", 0.8333, 0.0, 0.4095], ["Si", 0.6667, 0.1667, 0.4095], ["Si", 0.8333, 0.5, 0.4095], ["Si", 0.0, 0.8333, 0.4095], ["Si", 0.0, 0.3333, 0.4095], ["C", 1.0, 0.5, 0.3967], ["C", 0.1667, 0.8333, 0.3967], ["C", 0.0, 0.0, 0.3967], ["C", 0.1667, 0.3333, 0.3967], ["C", 0.3333, 0.6667, 0.3967], ["C", 0.3333, 0.1667, 0.3967], ["C", 0.5, 0.5, 0.3967], ["C", 0.6667, 0.8333, 0.3967], ["C", 0.5, 1.0, 0.3967], ["C", 0.6667, 0.3333, 0.3967], ["C", 0.8333, 0.6667, 0.3967], ["C", 0.8333, 0.1667, 0.3967], ["Si", 1.0, 0.5, 0.3576], ["Si", 0.1667, 0.8333, 0.3576], ["Si", 0.0, 0.0, 0.3576], ["Si", 0.1667, 0.3333, 0.3576], ["Si", 0.3333, 0.6667, 0.3576], ["Si", 0.3333, 0.1667, 0.3576], ["Si", 0.5, 0.5, 0.3576], ["Si", 0.6667, 0.8333, 0.3576], ["Si", 0.5, 1.0, 0.3576], ["Si", 0.6667, 0.3333, 0.3576], ["Si", 0.8333, 0.6667, 0.3576], ["Si", 0.8333, 0.1667, 0.3576], ["C", 0.1667, 0.6667, 0.3446], ["C", 0.3333, 0.0, 0.3446], ["C", 0.1667, 0.1667, 0.3446], ["C", 0.3333, 0.5, 0.3446], ["C", 0.5, 0.8333, 0.3446], ["C", 0.5, 0.3333, 0.3446], ["C", 0.6667, 0.6667, 0.3446], ["C", 0.8333, 0.0, 0.3446], ["C", 0.6667, 0.1667, 0.3446], ["C", 0.8333, 0.5, 0.3446], ["C", 0.0, 0.8333, 0.3446], ["C", 0.0, 0.3333, 0.3446], ["H", 0.1667, 0.6667, 0.3225], ["H", 0.3333, 0.0, 0.3225], ["H", 0.1667, 0.1667, 0.3225], ["H", 0.3333, 0.5, 0.3225], ["H", 0.5, 0.8333, 0.3225], ["H", 0.5, 0.3333, 0.3225], ["H", 0.6667, 0.6667, 0.3225], ["H", 0.8333, 0.0, 0.3225], ["H", 0.6667, 0.1667, 0.3225], ["H", 0.8333, 0.5, 0.3225], ["H", 0.0, 0.8333, 0.3225], ["H", 0.0, 0.3333, 0.3225], ["Si", 0.0055, 0.5064, 0.9995], ["Si", 0.1694, 0.8331, 0.9992], ["Si", 0.0088, 0.0101, 0.9982], ["Si", 0.1698, 0.3367, 0.0011], ["Si", 0.334, 0.6699, 0.0002], ["Si", 0.3357, 0.1712, 0.0009], ["Si", 0.5032, 0.5014, 0.0], ["Si", 0.669, 0.8385, 0.9996], ["Si", 0.5025, 0.0024, 0.0004], ["Si", 0.6688, 0.3353, 0.0014], ["Si", 0.8331, 0.6663, 0.999], ["Si", 0.8341, 0.1685, 0.9999], ["C", 0.1689, 0.6695, 0.0141], ["C", 0.3349, 0.0022, 0.0119], ["C", 0.1695, 0.1702, 0.0143], ["C", 0.3372, 0.504, 0.0124], ["C", 0.5016, 0.8351, 0.0131], ["C", 0.502, 0.3355, 0.0138], ["C", 0.6689, 0.6711, 0.0122], ["C", 0.8386, 0.0033, 0.0122], ["C", 0.6686, 0.1691, 0.0134], ["C", 0.8374, 0.5031, 0.013], ["C", 0.0017, 0.8367, 0.0102], ["C", 0.001, 0.3363, 0.0119], ["Si", 0.1668, 0.6671, 0.0522], ["Si", 0.3335, 1.0, 0.0516], ["Si", 0.1667, 0.1669, 0.0523], ["Si", 0.3344, 0.5008, 0.0518], ["Si", 0.5, 0.8332, 0.0519], ["Si", 0.4999, 0.3335, 0.0523], ["Si", 0.667, 0.6677, 0.0516], ["Si", 0.8348, 0.0004, 0.0515], ["Si", 0.6669, 0.1671, 0.0521], ["Si", 0.8346, 0.5008, 0.0518], ["Si", 0.9999, 0.8338, 0.0509], ["Si", 0.9996, 0.3336, 0.0516], ["C", 0.1667, 0.5, 0.0648], ["C", 0.3333, 0.8333, 0.0648], ["C", 0.1667, 1.0, 0.0648], ["C", 0.3333, 0.3333, 0.0648], ["C", 0.5, 0.6667, 0.0648], ["C", 0.5, 0.1667, 0.0648], ["C", 0.6667, 0.5, 0.0648], ["C", 0.8333, 0.8333, 0.0648], ["C", 0.6667, 1.0, 0.0648], ["C", 0.8333, 0.3333, 0.0648], ["C", 0.0, 0.6667, 0.0648], ["C", 0.0, 0.1667, 0.0648], ["Si", 0.1667, 0.5, 0.1039], ["Si", 0.3333, 0.8333, 0.1039], ["Si", 0.1667, 1.0, 0.1039], ["Si", 0.3333, 0.3333, 0.1039], ["Si", 0.5, 0.6667, 0.1039], ["Si", 0.5, 0.1667, 0.1039], ["Si", 0.6667, 0.5, 0.1039], ["Si", 0.8333, 0.8333, 0.1039], ["Si", 0.6667, 1.0, 0.1039], ["Si", 0.8333, 0.3333, 0.1039], ["Si", 0.0, 0.6667, 0.1039], ["Si", 0.0, 0.1667, 0.1039], ["C", 0.1667, 0.6667, 0.1169], ["C", 0.3333, 0.0, 0.1169], ["C", 0.1667, 0.1667, 0.1169], ["C", 0.3333, 0.5, 0.1169], ["C", 0.5, 0.8333, 0.1169], ["C", 0.5, 0.3333, 0.1169], ["C", 0.6667, 0.6667, 0.1169], ["C", 0.8333, 0.0, 0.1169], ["C", 0.6667, 0.1667, 0.1169], ["C", 0.8333, 0.5, 0.1169], ["C", 0.0, 0.8333, 0.1169], ["C", 0.0, 0.3333, 0.1169], ["Si", 0.1667, 0.6667, 0.1559], ["Si", 0.3333, 0.0, 0.1559], ["Si", 0.1667, 0.1667, 0.1559], ["Si", 0.3333, 0.5, 0.1559], ["Si", 0.5, 0.8333, 0.1559], ["Si", 0.5, 0.3333, 0.1559], ["Si", 0.6667, 0.6667, 0.1559], ["Si", 0.8333, 0.0, 0.1559], ["Si", 0.6667, 0.1667, 0.1559], ["Si", 0.8333, 0.5, 0.1559], ["Si", 0.0, 0.8333, 0.1559], ["Si", 0.0, 0.3333, 0.1559], ["C", 1.0, 0.5, 0.1687], ["C", 0.1667, 0.8333, 0.1687], ["C", 0.0, 0.0, 0.1687], ["C", 0.1667, 0.3333, 0.1687], ["C", 0.3333, 0.6667, 0.1687], ["C", 0.3333, 0.1667, 0.1687], ["C", 0.5, 0.5, 0.1687], ["C", 0.6667, 0.8333, 0.1687], ["C", 0.5, 1.0, 0.1687], ["C", 0.6667, 0.3333, 0.1687], ["C", 0.8333, 0.6667, 0.1687], ["C", 0.8333, 0.1667, 0.1687], ["Si", 1.0, 0.5, 0.2078], ["Si", 0.1667, 0.8333, 0.2078], ["Si", 0.0, 0.0, 0.2078], ["Si", 0.1667, 0.3333, 0.2078], ["Si", 0.3333, 0.6667, 0.2078], ["Si", 0.3333, 0.1667, 0.2078], ["Si", 0.5, 0.5, 0.2078], ["Si", 0.6667, 0.8333, 0.2078], ["Si", 0.5, 1.0, 0.2078], ["Si", 0.6667, 0.3333, 0.2078], ["Si", 0.8333, 0.6667, 0.2078], ["Si", 0.8333, 0.1667, 0.2078], ["C", 0.1667, 0.6667, 0.2208], ["C", 0.3333, 0.0, 0.2208], ["C", 0.1667, 0.1667, 0.2208], ["C", 0.3333, 0.5, 0.2208], ["C", 0.5, 0.8333, 0.2208], ["C", 0.5, 0.3333, 0.2208], ["C", 0.6667, 0.6667, 0.2208], ["C", 0.8333, 0.0, 0.2208], ["C", 0.6667, 0.1667, 0.2208], ["C", 0.8333, 0.5, 0.2208], ["C", 0.0, 0.8333, 0.2208], ["C", 0.0, 0.3333, 0.2208], ["H", 0.1667, 0.6667, 0.2429], ["H", 0.3333, 0.0, 0.2429], ["H", 0.1667, 0.1667, 0.2429], ["H", 0.3333, 0.5, 0.2429], ["H", 0.5, 0.8333, 0.2429], ["H", 0.5, 0.3333, 0.2429], ["H", 0.6667, 0.6667, 0.2429], ["H", 0.8333, 0.0, 0.2429], ["H", 0.6667, 0.1667, 0.2429], ["H", 0.8333, 0.5, 0.2429], ["H", 0.0, 0.8333, 0.2429], ["H", 0.0, 0.3333, 0.2429], ["O", 0.1508, 0.8132, 0.6002], ["O", 0.45, 0.7237, 0.6472], ["O", 0.3468, 0.5284, 0.8965], ["O", 0.8482, 0.934, 0.8664], ["O", 0.4012, 0.084, 0.8295], ["Si", 0.6388, 0.3776, 0.7274], ["O", 0.2161, 0.4704, 0.8368], ["Si", 0.5878, 0.3426, 0.8977], ["O", 0.4603, 0.0287, 0.733], ["O", 0.7572, 0.9128, 0.6924], ["O", 0.0386, 0.6309, 0.7046], ["O", 0.714, 0.1406, 0.8715], ["In", 0.7707, 0.2779, 0.7898], ["Si", 0.6641, 0.4887, 0.9543], ["O", 0.0983, 0.4417, 0.7285], ["O", 0.177, 0.3281, 0.9676], ["O", 0.7343, 0.7337, 0.7728], ["Si", 0.3658, 0.0947, 0.7196], ["O", 0.7451, 0.4937, 0.7927], ["O", 0.2341, 0.0642, 0.7404], ["O", 0.4816, 0.2659, 0.7151], ["O", 0.1048, 0.6213, 0.7987], ["Si", 0.4865, 0.2346, 0.6213], ["O", 0.5232, 0.0045, 0.9667], ["O", 0.6562, 0.6555, 0.6649], ["O", 0.5061, 0.5087, 0.7967], ["O", 0.3488, 0.1783, 0.5999], ["O", 0.3238, 0.1805, 0.9672], ["O", 0.0302, 0.5295, 0.9658], ["O", 0.2361, 0.5074, 0.775], ["Si", 0.1629, 0.608, 0.7184], ["Si", 0.6878, 0.0131, 0.6831], ["Si", 0.6465, 0.5574, 0.7781], ["O", 0.6857, 0.2719, 0.7469], ["In", 0.7753, 0.9584, 0.7815], ["O", 0.2173, 0.7077, 0.7468], ["O", 0.3913, 0.7644, 0.7937], ["In", 0.403, 0.5957, 0.8163], ["O", 0.6592, 0.0125, 0.9209], ["O", 0.6848, 0.0082, 0.7505], ["Si", 0.1753, 0.6712, 0.9523], ["O", 0.7409, 0.0811, 0.653], ["In", 0.6815, 0.5639, 0.63], ["O", 0.1723, 0.2762, 0.8745], ["Si", 0.3062, 0.3608, 0.8961], ["O", 0.6195, 0.4862, 0.7474], ["In", 0.4838, 0.9418, 0.8297], ["O", 0.123, 0.0334, 0.8421], ["O", 0.9921, 0.1862, 0.8352], ["Si", 0.1565, 0.1147, 0.7634], ["Si", 0.131, 0.7211, 0.8264], ["O", 0.1729, 0.2654, 0.7532], ["Si", 0.6359, 0.1027, 0.734], ["O", 0.6743, 0.0625, 0.8049], ["Si", 0.6663, 0.0066, 0.9539], ["O", 0.1735, 0.813, 0.9657], ["O", 0.518, 0.3646, 0.6417], ["Si", 0.2947, 0.9892, 0.6579], ["O", 0.796, 0.3435, 0.8304], ["O", 0.0076, 0.0014, 0.6008], ["O", 0.2732, 0.7508, 0.8449], ["O", 0.0433, 0.0473, 0.9643], ["In", 0.9916, 0.2956, 0.6259], ["O", 0.979, 0.4726, 0.5994], ["O", 0.1835, 0.6784, 0.9195], ["O", 0.3159, 0.6702, 0.9666], ["Si", 0.0303, 0.0169, 0.6343], ["Si", 0.5907, 0.0577, 0.8957], ["O", 0.1666, 0.8689, 0.8096], ["In", 0.9326, 0.7833, 0.7481], ["O", 0.6665, 0.3493, 0.9677], ["O", 0.2937, 0.6582, 0.6966], ["O", 0.7582, 0.4637, 0.7041], ["O", 0.6657, 0.8192, 0.5988], ["O", 0.8869, 0.882, 0.6482], ["Si", 0.192, 0.197, 0.9537], ["O", 0.1595, 0.9877, 0.644], ["O", 0.3134, 0.6687, 0.5976], ["Si", 0.2395, 0.6628, 0.7776], ["O", 0.4942, 0.9942, 0.5983], ["Si", 0.0965, 0.3339, 0.8533], ["O", 0.7185, 0.142, 0.7046], ["O", 0.5474, 0.1781, 0.9057], ["O", 0.6682, 0.8631, 0.9657], ["O", 0.4962, 0.5158, 0.5999], ["O", 0.9833, 0.9947, 0.7645], ["Si", 0.97, 0.0282, 0.8424], ["In", 0.3061, 0.6946, 0.8867], ["Si", 0.8092, 0.3078, 0.8623], ["O", 0.9939, 0.6609, 0.8458], ["O", 0.8488, 0.9091, 0.819], ["O", 0.1397, 0.4944, 0.6445], ["O", 0.5115, 0.9141, 0.6846], ["In", 0.6251, 0.9524, 0.6214], ["O", 0.8067, 0.6368, 0.9653], ["In", 0.3331, 0.5288, 0.6237], ["O", 0.4484, 0.3476, 0.886], ["Si", 0.792, 0.8022, 0.6752], ["O", 0.2383, 0.2503, 0.9225], ["O", 0.4681, 0.9154, 0.8802], ["Si", 0.893, 0.6031, 0.6887], ["Si", 0.106, 0.3697, 0.7579], ["O", 0.174, 0.3453, 0.599], ["O", 0.0541, 0.1668, 0.6457], ["O", 0.8311, 0.6531, 0.6], ["Si", 0.3789, 0.769, 0.6715], ["O", 0.5238, 0.496, 0.9662], ["O", 0.8242, 0.153, 0.5995], ["Si", 0.7272, 0.8107, 0.845], ["O", 0.9798, 0.3703, 0.8689], ["O", 0.7266, 0.3944, 0.8755], ["In", 0.0855, 0.6463, 0.6277], ["O", 0.2962, 0.0231, 0.6906], ["O", 0.6562, 0.4634, 0.9217], ["In", 0.7859, 0.5392, 0.8348], ["O", 0.9012, 0.5889, 0.6557], ["O", 0.9534, 0.2889, 0.7737], ["O", 0.6328, 0.3032, 0.6006], ["O", 0.2335, 0.1302, 0.7931], ["O", 0.8104, 0.149, 0.9661], ["O", 0.2673, 0.8203, 0.6573], ["O", 0.5703, 0.7952, 0.8378], ["Si", 0.2402, 0.0368, 0.8193], ["O", 0.882, 0.7506, 0.6968], ["O", 0.6923, 0.6491, 0.8489], ["O", 0.4452, 0.0984, 0.6427]]}, "definitions": "The barrier for holes is the channel's valence edge less the insulator's, and that for electrons is the insulator's conduction edge less the channel's. By our own rule, the glass's valence edge passes over one filled level for every 20 anions, which in oxides usually puts it 0.2 to 0.7 eV under the highest, and with nitrogen can put it further. Its conduction edge passes over up to as many empty levels that are spread over fewer than ten atoms.", "notes_on_the_results": {"why_null": "Most of this design's stacks have no gap, so charge can cross their interfaces and pin the line-up. The mean barriers are left null, as are those of each stack with no gap."}, "run_times": ["r²SCAN and HSE06 on the channel's crystal (8 atoms): 8 s on 16 vCPUs (Intel Xeon).", "melt, quench and vibrations of the glass with PET-MAD, 6 runs (114 atoms): 982 to 2,433 s each on 4 vCPUs (AMD EPYC, Intel Xeon).", "r²SCAN relaxation of the glass in the DFT code, 6 runs (114 atoms): 169 to 871 s each on 16 vCPUs (AMD EPYC).", "levels of the glass in the DFT code, once with HSE06 and twice with dielectric-dependent PBE0, 6 runs (114 atoms): 224 to 429 s each on 16 vCPUs (AMD EPYC, Intel Xeon).", "melt and quench of the insulator on the channel with PET-MAD, 10 runs (294 atoms): 911 to 2,021 s each on 16 vCPUs (AMD EPYC, Intel Xeon).", "r²SCAN relaxation of the stack in the DFT code, 10 runs (390 atoms): 237 to 1,287 s each on 16 vCPUs (AMD EPYC, Intel Xeon)."]}